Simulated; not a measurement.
{"formula": "Y2MoO6", "space_group": "P4_2/mnm", "property": "surface energy and band edges", "of": {"face": "(0 0 1)", "termination": "Y, with 2 O at 0.23 Å beneath it as cut"}, "method": {"name": "r²SCAN on a slab, with HSE06 for the band edges that are marked so", "program": "dft", "known_error": "In our tests on ten faces, ionisation energies were on average 0.4 eV off in HSE06 and 0.8 in r²SCAN, and up to 1.1 and 1.7 too low (MgO), and seven faces' affinities 0.3 and 0.4 eV off on average, and up to 0.9 and 1.2; the surface energy is untested."}, "notes": ["The cut breaks 16.3 Y–O (2.26 Å) bonds per nm², for the two new faces together.", "The slab is bare and stoichiometric. A learned potential (PET-OMat) chose its cut and starting positions, from which r²SCAN relaxed it, with its middle held. A reconstruction may have been missed.", "The remaining notes are on the crystal's structure and ground state.", "The gap in r²SCAN is typically 20 to 30% too narrow, by our tests."], "caution": "Some of these results are doubtful; see the notes after them.", "values": {"surface_energy_J_per_m2": 0.97, "ionisation_energy_eV": 4.18, "electron_affinity_eV": 1.87, "ionisation_energy_hse06_eV": 4.79, "electron_affinity_hse06_eV": 1.52, "gap_at_face_eV": 2.31, "tensile_surface_stress_averaged_over_directions_N_per_m": 2.6, "outer_atoms_move_out_from_slab_middle_A": {"Y": -0.42}}, "structure": {"cell": {"a": 4.953, "c": 9.892}, "sites": [["Y", "4e", 0, 0, 0.3319], ["Mo", "2a", 0, 0, 0], ["O", "4f", 0.2741, 0.2741, 0], ["O", "8j", 0.3159, 0.3159, 0.3553]], "relaxed_in": "r²SCAN", "starting_structure": "a calculated one from the Alexandria database", "slab": {"atoms": 108, "thickness_A": 29.7, "surface_cell": {"a": 7.0, "b": 7.0, "gamma": 90.0}}}, "ground_state": {"method": "r²SCAN", "program": "dft", "energy_above_hull_meV_per_atom": 127, "magnetic_order": "none"}, "notes_on_the_results": {"notes": ["Relaxing doubles the face's cell.", "It moves Y atoms by up to 1.1 Å, so the values are of a face that has rearranged, and may no longer end as it was cut.", "The surface stress isn't converged with thickness: a thinner slab gives 3.1 N/m.", "The remaining notes are on the crystal's structure and ground state.", "The crystal lies 127 meV per atom above another structure of this formula, a measured one (COD 1533443) in space group C2/c."]}, "run_times": {"this_property": ["The learned potential PET-OMat, first guess at the structure, which DFT may not use (18 atoms): 19 s on 4 vCPUs (AMD EPYC).", "The learned potential PET-OMat, screening and relaxations of candidate slabs, 3 runs (at most 128 atoms): from 90 s (1 face) to 13 min (13 faces) on 16 vCPUs (AMD EPYC), summing to 17 min.", "r²SCAN relaxation in a fixed cell, 6 runs (cell with vacuum): from 14 s (54 atoms, 6 k-points, 6 steps) to 2.7 min (108 atoms, 9 k-points, 8 steps) on 16 vCPUs (Intel Xeon), summing to 7.8 min.", "r²SCAN single point, 7 runs (cell with vacuum): from 17 s (54 atoms, 9 k-points) to 2.0 min (108 atoms, 9 k-points) on 16 vCPUs (Intel Xeon), summing to 5.2 min.", "r²SCAN single point, 5 runs: from 10 s (18 atoms, 75 k-points) to 46 s (54 atoms, 6 k-points, cell with vacuum) on 4 vCPUs (Intel Xeon), summing to 2.0 min.", "r²SCAN single point with band energies, 3 runs (cell with vacuum): from 70 s (90 atoms, 9 k-points, bands at 14 k-points) to 3.2 min (108 atoms, 9 k-points, bands at 20 k-points) on 16 vCPUs (Intel Xeon), summing to 5.9 min.", "r²SCAN single point with band energies (18 atoms, 75 k-points, bands at 1 k-point): 12 s on 4 vCPUs (Intel Xeon).", "HSE06 single point with band energies (18 atoms, 75 k-points, bands at 2 k-points): 41 s on 16 vCPUs (Intel Xeon).", "HSE06 single point, 3 runs (cell with vacuum): from 64 s (54 atoms, 4 k-points) to 2.0 min (54 atoms, 6 k-points) on 16 vCPUs (Intel Xeon), summing to 4.7 min.", "Together these used 11 vCPU-hours.", "These runs were for 3 cuts of its faces together."]}}